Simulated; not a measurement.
{"series": "Guests making the same hops into vacancies of amorphous Ni₆₀Nb₄₀, in which only the guest changes", "guest": "Au", "host": "amorphous Ni₆₀Nb₄₀", "what": "One Au atom on a site of Nb or Ni, hopping into a vacancy of that site's element beside it. A real glass needn't diffuse by vacancies, which can close up, above all when it's warm.", "method": "Plane-wave PAW DFT in our DFT code, in neutral cells at the host's own lattice, with a Gaussian smearing of 0.1 eV and no vibrational terms. r²SCAN relaxed the atoms to about 0.025 eV/Å, and ran climbing-image elastic bands to 0.06, at the one k-point (¼, ¼, ¼) and without the program's default test that a top has only one unstable direction. Its energies are single points with a search for lower electronic states, on a shifted 2×2×2 mesh, with a smooth cutoff centred on 510 eV, and are extrapolated to no smearing. PBEsol and RPBE have the same structures, scaled to the host's volume in that functional, with no relaxation or search of their own, so a very low barrier can come out negative. They start from r²SCAN's state, or for a foreign guest from V to Ni afresh, with a moment on it.", "search": "The learned potential PET-MAD-S 1.6 tried 96 random vacancies, each with up to three of its nearest like atoms. 64 stayed open at both ends of a hop with a barrier, and each took its easiest such hop. r²SCAN ran 12 of them for the host's own atom, and these are among those that it confirmed. So they aren't a fair sample of all its sites, and probably favour that atom over a guest. A guest starts from that atom's band. The potential also relaxed three bowed paths for it, and r²SCAN ran the lowest that went another way, if that was about as low. Other neighbours' hops, and the vacancy's way back round the guest, weren't tried.", "definitions": "The substitution energy is that of exchanging a host atom for the guest, with both elements as reservoirs. It and the binding count from any lower state to which the host relaxed once its atom was put back (host_settled_by_eV). A vacancy's formation energy is against its own element too. The binding is positive where the guest makes the vacancy cheaper to form. The barrier is the path's top over its start. The activation over the host's own atom is the guest's barrier, less that atom's on the same hop and less the binding. An element's reference is its crystal, relaxed in each functional: face-centred cubic Au; body-centred cubic Nb; face-centred cubic Ni (μB an atom: 0.7 in r²SCAN, 0.6 in PBEsol, 0.7 in RPBE). A rate is (kT/h) exp(−barrier/kT), with that prefactor assumed, for a guest that is already at the start. It ignores the hop back, and so is no rate of diffusion. Neighbours lie within 0.45 Å of the sum of the two covalent radii. Charges and volumes are Bader's, and are null where the program warned of unstable basins at or beside the guest, and for Be, whose charges proved erratic. Moments are Hirshfeld's, and in a host that is otherwise no magnet a small one on the cell alone may be an artefact. atoms_near lists those within 3.6 Å of the guest, by their x, y and z from it in Å. band is at the one k-point, and gives each image's distance of the guest from its start in Å, and its energy in eV. Of the other bands, an unfinished one was usually stopped as too high, so its top is no saddle, and one to no well ends under 0.05 eV below its top. band's_warnings are the program's own codes. estimated_change_at_a_relaxed_volume_eV comes from the pressures and the bulk modulus, and isn't included in any value.", "lab_check": "This missed its check. In 14 cases in glasses of metals alone, changes between guests in the main method's mean activation over the host's own atom were set against those in measured activation energies of diffusion (Hahn et al., 1987; Dörner and Mehrer, 1991; Sharma et al., 1994; Faupel et al., 2003). They were off by a mean of 0.28 eV, or 99% of their measured size, and 3 of the 6 over 0.3 eV had the right sign. No barrier, binding, substitution energy or vacancy's energy was checked by itself.", "known_errors": "Sites differ, and one guest's barriers in one host scatter by a median 60% of their mean. A missed path leaves a barrier too high. Twice as many bowed paths from another seed moved 48 barriers by a mean of 0.000 eV (0.0% of their mean size). Going from the one k-point to the mesh moved 1309 barriers of voids and vacancies by a mean of 0.05 eV (5% of their mean size), and a 3×3×3 mesh then moved 16 voids' barriers by a mean of 0.02 eV (1% of their mean size). VASP's r²SCAN, on the same structures, differed from 23 barriers by a mean of 0.005 eV (0.5% of their mean size). The test of a top's order left 13 voids' barriers unchanged, 12 of them in metallic glasses. Three more, in trial cells of nitrides, gave no comparison, as the repeat found a lower start. No larger cell was tried.", "the_host": {"cells": "3 periodic cells with no surface, chosen from four or five for a low energy and no strong Bragg peak, though so small a cell can be partly ordered or demixed. Learned potentials quenched them from the melt (NEP89, under 1 GPa, at about 1, 2 and 6 K/ps). The learned PET-MAD-S 1.6 annealed each briefly and kept whichever of 580 or more local disturbances, swaps of unlike atoms among them, lowered it, and r²SCAN relaxed it to about zero stress. Such a glass can still settle further, and a deposited film can be more porous, less pure or crystalline.", "atoms_in_a_cell": {"Nb": 40, "Ni": 60}, "in_r²SCAN_without_spin": {"density_g_cm3": 8.9, "one_cell's_rough_bulk_modulus_GPa": 210, "states_at_the_Fermi_level_per_eV_and_atom": 0.9, "mean_Bader_charges_e": {"Nb": 0.94, "Ni": -0.62}}}, "over_the_hops": {"on_Nb_sites": {"substitution_energy_eV": {"count": 2, "mean": {"r²SCAN": 0.14, "PBEsol": 0.07, "RPBE": 0.13}, "r²SCAN's_range": [-0.07, 0.36], "r²SCAN's_standard_error": 0.21, "methods'_agreement_beyond_0.05_eV": {"on_each_member's_sign": {"agree": 2, "disagree": 0}, "on_each_pair's_order": {"agree": 1, "disagree": 0}}}, "binding_to_the_vacancy_eV": {"count": 2, "mean": {"r²SCAN": -0.09, "PBEsol": -0.11, "RPBE": -0.05}, "r²SCAN's_range": [-0.22, 0.03], "r²SCAN's_standard_error": 0.13, "methods'_agreement_beyond_0.05_eV": {"on_each_member's_sign": {"agree": 1, "disagree": 0, "too_close_to_tell": 1}, "on_each_pair's_order": {"agree": 1, "disagree": 0}}}, "barrier_eV": {"count": 2, "mean": {"r²SCAN": 0.85, "PBEsol": 0.95, "RPBE": 0.86}, "r²SCAN's_range": [0.74, 0.96], "r²SCAN's_standard_error": 0.11, "methods'_agreement_beyond_0.05_eV": {"on_each_member's_sign": {"agree": 2, "disagree": 0}, "on_each_pair's_order": {"agree": 1, "disagree": 0}}}, "activation_over_the_host's_own_atom_eV": {"count": 2, "mean": {"r²SCAN": 0.14, "PBEsol": 0.19, "RPBE": 0.06}, "r²SCAN's_range": [0.1, 0.19], "r²SCAN's_standard_error": 0.05, "methods'_agreement_beyond_0.05_eV": {"on_each_member's_sign": {"agree": 1, "disagree": 0, "too_close_to_tell": 1}, "on_each_pair's_order": {"agree": 1, "disagree": 0}}}}, "on_Ni_sites": {"substitution_energy_eV": {"count": 2, "mean": {"r²SCAN": 0.67, "PBEsol": 0.68, "RPBE": 0.68}, "r²SCAN's_range": [0.58, 0.77], "r²SCAN's_standard_error": 0.1, "methods'_agreement_beyond_0.05_eV": {"on_each_member's_sign": {"agree": 2, "disagree": 0}, "on_each_pair's_order": {"agree": 1, "disagree": 0}}}, "binding_to_the_vacancy_eV": {"count": 2, "mean": {"r²SCAN": 0.29, "PBEsol": 0.27, "RPBE": 0.27}, "r²SCAN's_range": [0.23, 0.35], "r²SCAN's_standard_error": 0.06, "methods'_agreement_beyond_0.05_eV": {"on_each_member's_sign": {"agree": 2, "disagree": 0}, "on_each_pair's_order": {"agree": 1, "disagree": 0}}}, "barrier_eV": {"count": 2, "mean": {"r²SCAN": 0.21, "PBEsol": 0.2, "RPBE": 0.12}, "r²SCAN's_range": [0.13, 0.29], "r²SCAN's_standard_error": 0.08, "methods'_agreement_beyond_0.05_eV": {"on_each_member's_sign": {"agree": 1, "disagree": 0, "too_close_to_tell": 1}, "on_each_pair's_order": {"agree": 1, "disagree": 0}}}, "activation_over_the_host's_own_atom_eV": {"count": 2, "mean": {"r²SCAN": -0.41, "PBEsol": -0.37, "RPBE": -0.39}, "r²SCAN's_range": [-0.42, -0.39], "r²SCAN's_standard_error": 0.02, "methods'_agreement_beyond_0.05_eV": {"on_each_member's_sign": {"agree": 2, "disagree": 0}, "on_each_pair's_order": {"agree": 0, "disagree": 0, "too_close_to_tell": 1}}}}}, "hops": [{"hop": 1, "cell": 1, "between_sites_of": "Nb", "barrier_eV": {"r²SCAN": 0.96, "PBEsol": 1.07, "RPBE": 0.97}, "end_over_start_eV": {"r²SCAN": 0.05, "PBEsol": 0.11, "RPBE": 0.2}, "substitution_energy_eV": {"r²SCAN": -0.07, "PBEsol": -0.17, "RPBE": -0.06}, "binding_to_the_vacancy_eV": {"r²SCAN": 0.03, "PBEsol": 0.01, "RPBE": 0.06}, "activation_over_the_host's_own_atom_eV": {"r²SCAN": 0.1, "PBEsol": 0.17, "RPBE": 0.0}, "barrier_of_the_host's_own_atom_eV": {"r²SCAN": 0.83, "PBEsol": 0.89, "RPBE": 0.91}, "vacancy's_formation_energy_with_no_guest_eV": {"r²SCAN": 2.83, "PBEsol": 2.92, "RPBE": 2.54}, "log10_of_the_hop's_rate_per_s": {"100 °C": {"r²SCAN": -0.1, "PBEsol": -1.5, "RPBE": -0.2, "spread": 1.4}, "400 °C": {"r²SCAN": 5.9, "PBEsol": 5.2, "RPBE": 5.9, "spread": 0.7}}, "in_r²SCAN": {"with_no_vacancy": {"distance_from_the_site_Å": 0.2, "neighbours": {"Nb": {"count": 8, "shortest_Å": 2.84, "mean_Å": 3.0}, "Ni": {"count": 7, "shortest_Å": 2.74, "mean_Å": 2.89}}, "charge_e": -1.02, "volume_Å³": 20.7, "moment_μB": 0.0}, "at_the_start": {"neighbours": {"Nb": {"count": 7, "shortest_Å": 2.75, "mean_Å": 2.99}, "Ni": {"count": 6, "shortest_Å": 2.7, "mean_Å": 2.86}}, "charge_e": -0.95, "volume_Å³": 21.3, "moment_μB": 0.0, "atoms_near": "Ni 2.11 -0.77 1.50; Ni -1.90 1.50 -1.27; Nb 0.47 0.69 -2.62; Nb -0.27 -2.25 1.74; Nb 1.44 1.85 1.64; Ni 1.40 -2.51 -0.20; Ni 2.30 1.65 -0.73; Ni -1.65 -0.78 -2.28; Nb -2.91 -0.54 0.01; Ni 0.29 0.14 2.96; Nb -1.79 1.93 1.41; Ni 0.47 -1.96 -2.39; Ni -1.95 -0.44 2.50; Nb -0.23 3.21 -0.29; Nb -1.28 -2.90 -0.85"}, "at_the_top": {"neighbours": {"Nb": {"count": 3, "shortest_Å": 2.72, "mean_Å": 2.96}, "Ni": {"count": 4, "shortest_Å": 2.56, "mean_Å": 2.6}}, "charge_e": -0.72, "volume_Å³": 23.0, "moment_μB": 0.0, "atoms_near": "Ni 0.91 -0.79 2.26; Ni 0.14 -2.54 0.36; Ni 1.17 2.27 -0.48; Ni -0.82 -1.80 -1.83; Nb -1.09 0.90 -2.33; Nb 0.23 1.89 2.10; Nb -1.45 -1.97 2.25; Ni 2.58 -1.94 0.93; Ni 1.42 -2.54 -1.70; Ni 1.52 1.30 -2.74; Nb 3.17 0.58 1.41; Nb -1.51 3.21 0.18"}, "moving_most_across_the_top": "the guest", "at_the_end": {"neighbours": {"Nb": {"count": 3, "shortest_Å": 2.8, "mean_Å": 2.91}, "Ni": {"count": 8, "shortest_Å": 2.6, "mean_Å": 2.7}}, "charge_e": -0.77, "volume_Å³": 20.6, "moment_μB": 0.0}, "jump_Å": 2.77, "neighbours_left_behind": 9, "other_atoms_that_moved_over_1_Å": [], "band": [[0.0, 0.0], [0.1, 0.08], [0.2, 0.18], [0.7, 0.54], [1.4, 0.94], [1.9, 0.74], [2.5, 0.4], [2.6, 0.28], [2.7, 0.15], [2.8, 0.09]], "moved_with_spin": false, "rise_in_the_cell's_pressure_from_start_to_top_GPa": 0.51, "estimated_change_at_a_relaxed_volume_eV": {"barrier": 0.02}}}, {"hop": 2, "cell": 1, "between_sites_of": "Nb", "barrier_eV": {"r²SCAN": 0.74, "PBEsol": 0.83, "RPBE": 0.74}, "end_over_start_eV": {"r²SCAN": 0.12, "PBEsol": 0.15, "RPBE": 0.13}, "substitution_energy_eV": {"r²SCAN": 0.36, "PBEsol": 0.3, "RPBE": 0.33}, "binding_to_the_vacancy_eV": {"r²SCAN": -0.22, "PBEsol": -0.22, "RPBE": -0.16}, "activation_over_the_host's_own_atom_eV": {"r²SCAN": 0.19, "PBEsol": 0.22, "RPBE": 0.13}, "barrier_of_the_host's_own_atom_eV": {"r²SCAN": 0.77, "PBEsol": 0.83, "RPBE": 0.78}, "vacancy's_formation_energy_with_no_guest_eV": {"r²SCAN": 2.2, "PBEsol": 2.27, "RPBE": 2.02}, "log10_of_the_hop's_rate_per_s": {"100 °C": {"r²SCAN": 2.9, "PBEsol": 1.7, "RPBE": 2.8, "spread": 1.2}, "400 °C": {"r²SCAN": 7.6, "PBEsol": 6.9, "RPBE": 7.6, "spread": 0.7}}, "in_r²SCAN": {"with_no_vacancy": {"distance_from_the_site_Å": 0.1, "neighbours": {"Nb": {"count": 5, "shortest_Å": 2.75, "mean_Å": 2.96}, "Ni": {"count": 8, "shortest_Å": 2.54, "mean_Å": 2.71}}, "charge_e": -0.79, "volume_Å³": 19.0, "moment_μB": 0.0}, "at_the_start": {"neighbours": {"Nb": {"count": 4, "shortest_Å": 2.73, "mean_Å": 2.96}, "Ni": {"count": 10, "shortest_Å": 2.54, "mean_Å": 2.78}}, "charge_e": -0.72, "volume_Å³": 19.2, "moment_μB": 0.0, "atoms_near": "Ni 1.75 0.03 -1.84; Ni 0.27 -2.17 -1.33; Ni -1.39 2.33 -0.07; Nb -2.66 -0.05 0.61; Ni 1.47 -0.58 2.23; Ni 1.04 2.54 0.10; Ni -0.86 -0.66 2.56; Ni -0.38 -0.29 -2.83; Nb -0.38 1.87 2.17; Ni 2.19 -1.93 -0.06; Ni -1.48 -2.35 1.02; Ni -2.08 -1.59 -1.41; Nb 2.93 0.46 0.45; Ni -2.22 0.94 -1.92; Nb 0.26 2.22 -2.32"}, "at_the_top": {"neighbours": {"Nb": {"count": 4, "shortest_Å": 2.95, "mean_Å": 3.13}, "Ni": {"count": 6, "shortest_Å": 2.42, "mean_Å": 2.63}}, "charge_e": -0.68, "volume_Å³": 21.3, "moment_μB": 0.0, "atoms_near": "Ni -1.44 0.53 1.88; Ni 1.77 -0.80 -1.47; Ni -0.39 -0.68 -2.44; Ni 1.12 1.34 1.96; Ni -2.32 -1.31 0.44; Nb 2.29 1.76 -0.60; Ni 2.93 -0.39 0.66; Nb -2.84 1.06 -0.57; Nb -0.75 2.86 0.97; Ni 0.92 1.40 -2.70; Nb 1.67 -0.93 2.76; Ni 0.40 -3.14 -1.13; Ni -1.04 -3.25 0.91; Nb -0.94 -1.57 3.03"}, "moving_most_across_the_top": "the guest", "at_the_end": {"neighbours": {"Nb": {"count": 3, "shortest_Å": 2.87, "mean_Å": 2.91}, "Ni": {"count": 8, "shortest_Å": 2.5, "mean_Å": 2.65}}, "charge_e": -0.72, "volume_Å³": 19.6, "moment_μB": 0.0}, "jump_Å": 2.92, "neighbours_left_behind": 9, "other_atoms_that_moved_over_1_Å": [], "band": [[0.0, 0.0], [0.2, 0.13], [0.6, 0.4], [1.1, 0.55], [1.8, 0.64], [2.6, 0.26], [2.9, 0.07]], "moved_with_spin": false, "rise_in_the_cell's_pressure_from_start_to_top_GPa": 0.72, "estimated_change_at_a_relaxed_volume_eV": {"barrier": 0.04}}}, {"hop": 3, "cell": 2, "between_sites_of": "Ni", "barrier_eV": {"r²SCAN": 0.29, "PBEsol": 0.28, "RPBE": 0.22}, "end_over_start_eV": {"r²SCAN": -0.77, "PBEsol": -0.83, "RPBE": -0.7}, "substitution_energy_eV": {"r²SCAN": 0.58, "PBEsol": 0.61, "RPBE": 0.59}, "binding_to_the_vacancy_eV": {"r²SCAN": 0.35, "PBEsol": 0.32, "RPBE": 0.3}, "activation_over_the_host's_own_atom_eV": {"r²SCAN": -0.42, "PBEsol": -0.39, "RPBE": -0.38}, "barrier_of_the_host's_own_atom_eV": {"r²SCAN": 0.36, "PBEsol": 0.36, "RPBE": 0.3}, "vacancy's_formation_energy_with_no_guest_eV": {"r²SCAN": 2.02, "PBEsol": 2.16, "RPBE": 1.91}, "log10_of_the_hop's_rate_per_s": {"100 °C": {"r²SCAN": 9.0, "PBEsol": 9.1, "RPBE": 10.0, "spread": 1.0}, "400 °C": {"r²SCAN": 11.0, "PBEsol": 11.1, "RPBE": 11.5, "spread": 0.5}}, "in_r²SCAN": {"with_no_vacancy": {"distance_from_the_site_Å": 0.1, "neighbours": {"Nb": {"count": 6, "shortest_Å": 2.62, "mean_Å": 2.86}, "Ni": {"count": 5, "shortest_Å": 2.5, "mean_Å": 2.59}}, "charge_e": -1.13, "volume_Å³": 19.6, "moment_μB": 0.0}, "at_the_start": {"neighbours": {"Nb": {"count": 6, "shortest_Å": 2.68, "mean_Å": 2.89}, "Ni": {"count": 4, "shortest_Å": 2.43, "mean_Å": 2.61}}, "charge_e": -1.11, "volume_Å³": 21.4, "moment_μB": 0.0, "atoms_near": "Ni 1.94 0.69 1.29; Ni -1.32 1.43 -1.77; Ni 2.42 0.46 -1.05; Nb -2.38 0.90 0.83; Ni 0.87 2.27 -1.19; Nb 0.61 -0.80 -2.51; Nb -1.33 -2.37 -0.13; Nb -0.33 -1.28 2.51; Nb 0.36 2.76 1.13; Ni -0.29 1.23 2.83; Nb -2.25 -0.65 -2.49"}, "at_the_top": {"neighbours": {"Nb": {"count": 4, "shortest_Å": 2.64, "mean_Å": 2.75}, "Ni": {"count": 3, "shortest_Å": 2.42, "mean_Å": 2.59}}, "charge_e": -1.01, "volume_Å³": 21.4, "moment_μB": 0.0, "atoms_near": "Ni 1.42 1.44 1.33; Ni 2.14 1.13 -0.98; Nb 0.23 -0.19 -2.62; Nb -1.90 -1.86 -0.03; Ni -1.35 1.75 -1.63; Nb -0.83 -0.68 2.59; Nb -2.47 1.36 0.73; Ni 0.47 -2.68 -1.45; Ni 0.58 2.91 -1.04; Ni 3.04 -0.55 1.06; Ni -0.01 -3.34 0.89; Ni -0.69 1.85 2.88; Nb 2.84 -1.21 -1.70"}, "moving_most_across_the_top": "the guest", "at_the_end": {"neighbours": {"Nb": {"count": 5, "shortest_Å": 2.73, "mean_Å": 2.84}, "Ni": {"count": 6, "shortest_Å": 2.5, "mean_Å": 2.64}}, "charge_e": -1.05, "volume_Å³": 20.2, "moment_μB": 0.0}, "jump_Å": 1.9, "neighbours_left_behind": 5, "other_atoms_that_moved_over_1_Å": [], "band": [[0.0, 0.0], [0.3, 0.13], [0.8, 0.3], [1.1, 0.12], [1.6, -0.39], [1.9, -0.64], [1.9, -0.68]], "moved_with_spin": false, "rise_in_the_cell's_pressure_from_start_to_top_GPa": -0.1, "estimated_change_at_a_relaxed_volume_eV": {"barrier": 0.0}}}, {"hop": 4, "cell": 3, "between_sites_of": "Ni", "barrier_eV": {"r²SCAN": 0.13, "PBEsol": 0.11, "RPBE": 0.03}, "end_over_start_eV": {"r²SCAN": -0.59, "PBEsol": -0.61, "RPBE": -0.52}, "substitution_energy_eV": {"r²SCAN": 0.77, "PBEsol": 0.76, "RPBE": 0.77}, "binding_to_the_vacancy_eV": {"r²SCAN": 0.23, "PBEsol": 0.21, "RPBE": 0.24}, "activation_over_the_host's_own_atom_eV": {"r²SCAN": -0.39, "PBEsol": -0.35, "RPBE": -0.39}, "barrier_of_the_host's_own_atom_eV": {"r²SCAN": 0.3, "PBEsol": 0.25, "RPBE": 0.17}, "vacancy's_formation_energy_with_no_guest_eV": {"r²SCAN": 1.45, "PBEsol": 1.59, "RPBE": 1.39}, "log10_of_the_hop's_rate_per_s": {"100 °C": {"r²SCAN": 11.1, "PBEsol": 11.4, "RPBE": 12.5, "spread": 1.4}, "400 °C": {"r²SCAN": 12.1, "PBEsol": 12.3, "RPBE": 12.9, "spread": 0.8}}, "in_r²SCAN": {"with_no_vacancy": {"distance_from_the_site_Å": 0.1, "neighbours": {"Nb": {"count": 7, "shortest_Å": 2.58, "mean_Å": 2.86}, "Ni": {"count": 4, "shortest_Å": 2.46, "mean_Å": 2.58}}, "charge_e": -1.22, "volume_Å³": 19.9, "moment_μB": 0.0}, "at_the_start": {"neighbours": {"Nb": {"count": 7, "shortest_Å": 2.6, "mean_Å": 2.85}, "Ni": {"count": 3, "shortest_Å": 2.45, "mean_Å": 2.57}}, "charge_e": -1.25, "volume_Å³": 21.2, "moment_μB": 0.0, "atoms_near": "Ni -0.76 -0.73 2.21; Ni 2.24 -0.70 -1.10; Nb 0.01 -2.11 -1.52; Nb -0.26 1.95 -1.76; Ni -2.27 0.32 -1.38; Nb 1.83 -0.77 1.97; Nb 0.06 1.82 2.16; Nb 2.28 1.69 -0.14; Nb -2.47 -1.43 0.44; Nb -0.20 -3.12 1.19; Ni -0.98 -0.60 -3.31"}, "at_the_top": {"neighbours": {"Nb": {"count": 6, "shortest_Å": 2.57, "mean_Å": 2.79}, "Ni": {"count": 2, "shortest_Å": 2.47, "mean_Å": 2.49}}, "charge_e": -1.14, "volume_Å³": 21.3, "moment_μB": 0.0, "atoms_near": "Ni -0.30 -1.26 2.11; Ni -1.91 -0.16 -1.62; Nb 0.23 1.47 -2.10; Nb 0.67 1.39 2.16; Nb 0.44 -2.37 -1.41; Nb -2.05 -1.91 0.29; Nb 2.13 -1.22 1.63; Nb 2.67 1.28 -0.35; Ni 2.62 -1.04 -1.21; Ni -1.95 2.35 -0.96; Ni 1.00 3.21 0.18; Nb -2.31 0.29 2.72"}, "moving_most_across_the_top": "the guest", "at_the_end": {"neighbours": {"Nb": {"count": 4, "shortest_Å": 2.62, "mean_Å": 2.77}, "Ni": {"count": 6, "shortest_Å": 2.45, "mean_Å": 2.58}}, "charge_e": -0.95, "volume_Å³": 19.7, "moment_μB": 0.0, "cell's_moment_μB": 2.1}, "jump_Å": 2.25, "neighbours_left_behind": 5, "other_atoms_that_moved_over_1_Å": [], "band": [[0.0, 0.0], [0.2, 0.04], [0.6, 0.13], [1.1, 0.01], [1.6, -0.27], [2.0, -0.48], [2.2, -0.58]], "moved_with_spin": false, "rise_in_the_cell's_pressure_from_start_to_top_GPa": 0.0, "estimated_change_at_a_relaxed_volume_eV": {"barrier": 0.0}}}], "run_times": ["r²SCAN relaxations and elastic bands in our DFT code, for a hop into a vacancy, 4 runs (99 atoms): 28 to 43 s each on one H200.", "searches for lower electronic states, and single points in r²SCAN, PBEsol and RPBE, in our DFT code, 7 runs (99 to 100 atoms): 40 to 126 s each on one H200.", "a search for paths on the learned potential PET-MAD-S 1.6, 4 runs (99 atoms): 639 to 1,095 s each on 4 vCPUs (AMD EPYC).", "r²SCAN relaxations and elastic bands in our DFT code, for a hop into a vacancy, 4 runs (99 atoms): 25 to 32 s each on one H100.", "searches for lower electronic states, and single points in r²SCAN, PBEsol and RPBE, in our DFT code, 8 runs (99 to 100 atoms): 42 to 144 s each on one H100.", "r²SCAN relaxations in our DFT code, of a guest on the host's site, 4 runs (100 atoms): 146 to 543 s each on 8 vCPUs (AMD EPYC, Intel Xeon).", "r²SCAN relaxation of an element's crystal in our DFT code, 3 runs (1 atoms): 7 to 9 s each on 8 vCPUs (AMD EPYC).", "PBEsol relaxation of an element's crystal in our DFT code, 3 runs (1 atoms): 7 s each on 8 vCPUs (AMD EPYC).", "RPBE relaxation of an element's crystal in our DFT code, 3 runs (1 atoms): 6 to 8 s each on 8 vCPUs (AMD EPYC)."]}